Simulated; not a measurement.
{"formula": "Ba3Pd3Zn", "space_group": "Cmcm", "property": "electric field gradients and quadrupole couplings", "method": {"name": "r²SCAN", "program": "our DFT code", "known_error": "In our tests on 74 crystals, 83 quadrupole couplings of various elements lay typically 10% from the measured ones, and within 25% four times in five, though small ones can be far off."}, "notes": ["The gradients are for atoms at rest. Vzz is the tensor's principal value of largest size. A coupling is the size of eQVzz/h, for the isotope's tabulated quadrupole moment Q (Stone, IAEA, INDC(NDS)-0833, 2021). A site's number counts its element's sites in the structure's order."], "caution": "Some of these results are doubtful; see the notes after them.", "structure": {"cell": {"a": 4.47, "b": 11.625, "c": 15.01}, "sites": [["Ba", "4c", 0, 0.0077, 0.25], ["Ba", "8f", 0, 0.2817, 0.1048], ["Pd", "4c", 0, 0.6996, 0.25], ["Pd", "8f", 0, 0.4342, 0.5791], ["Zn", "4a", 0, 0, 0]], "relaxed_in": "r²SCAN", "starting_structure": "a guess, made by putting other elements into another crystal's structure, and relaxing or resizing it with learned potentials"}, "values": {"sites": {"Ba1": {"Vzz_1e21_V_per_m2": 4.3, "asymmetry": 0.29, "isotope": "137Ba", "quadrupole_coupling_size_MHz": 24.6, "highest_NQR_line_MHz": 12.5}, "Ba2": {"Vzz_1e21_V_per_m2": 10.7, "asymmetry": 0.37, "isotope": "137Ba", "quadrupole_coupling_size_MHz": 61.1, "highest_NQR_line_MHz": 31.2}, "Pd1": {"Vzz_1e21_V_per_m2": 12.1, "asymmetry": 0.67, "isotope": "105Pd", "quadrupole_coupling_size_MHz": 193, "highest_NQR_line_MHz": 54.0}, "Pd2": {"Vzz_1e21_V_per_m2": 10.7, "asymmetry": 0.82, "isotope": "105Pd", "quadrupole_coupling_size_MHz": 170, "highest_NQR_line_MHz": 46.4}, "Zn": {"Vzz_1e21_V_per_m2": 8.3, "asymmetry": 0.77, "Vzz_axis": "at 90° to its shortest bond (to Pd)", "isotope": "67Zn", "quadrupole_coupling_size_MHz": 24.5, "highest_NQR_line_MHz": 6.72}}}, "ground_state": {"method": "r²SCAN", "program": "our DFT code", "energy_above_hull_meV_per_atom": 30, "magnetic_order": "none"}, "notes_on_the_results": {"notes": ["The gradient at Pd1 and Pd2 is what is left of large parts that cancel. In our repeats of gradients over 0.3 × 10²¹ V/m² that passed our other checks, our DFT code's and VASP's sizes differed by over a quarter at 3 of 36 sites of Pd and 12 of 55 of Pt.", "At Ba1, Ba2, Pd1 and Pd2, a coarser mesh of k-points may change the gradient by up to a quarter, or by 0.04 × 10²¹ V/m² where it is small.", "Where the asymmetry is near 1, Vzz's sign and axis say little.", "The remaining notes are on the crystal's structure and ground state.", "Another structure of this formula, one from Alexandria in space group C2/m, lies 8 meV per atom below the crystal."]}, "run_times": {"this_property": ["Our DFT code, r²SCAN single point with electric field gradients, 2 runs (14 atoms): 15 s (288 k-points) and 17 s (480 k-points) on 16 vCPUs."]}}